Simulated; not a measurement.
{"material": "W(110) on N-ended Ta₂N(0001) (ε-Fe₂N structure)", "family": "metal films on conducting carbides and nitrides", "design": {"metal": "W(110)", "substrate": "Ta2N(0001):N"}, "interface": "W(110) on N-ended Ta₂N(0001) (ε-Fe₂N structure)", "metal_structure": "bcc", "model": "A clean film on a clean face, at 0 K. It is strained to a common cell with at least six of its atoms to a layer, and never to a smaller one or a multiple of that, even where the two lattices match, so it usually meets the face at many different sites. The work of adhesion is the work to part them, or twice the metal's surface energy if that is less. The contact angle follows from it by the Young–Dupré equation.", "method": "r²SCAN+rVV10 with PAW at 450 eV, in the DFT code. The learned potential PET-MAD searched for the face's reconstruction and the film's placing, and DFT relaxed the lowest that it found, with the ceramic's lower half held and the film's outer layers rigid. There is no dipole correction. Each material's crystal and surface energy, and an insulator's band edges, were calculated once beforehand, and aren't among this design's timed runs.", "check_against_measurements": {"summary": "The work of adhesion was compared with published wetting, mostly read at second hand (Samsonov 1980, Xiao 1996, Nicholas 1998, Frage 2002, and others). Nearly all is of liquid drops, whose works were divided by 0.78, the median ratio of the liquids' measured tensions to the calculated surface energies. Only six pairs on these crystals were scored, too few for a verdict. Changes between Ag, Cu, Co and Ni on TiN were 0.89 J/m² off, against 1.68 for predicting none. The one change of substrate was 2.7 J/m² off, against a single doubtful angle for Co on ZrN, so the least change is supported only for a change of metal. On TiN and TiC, Ag, Cu, Co and Sn came out 0.5 to 1.2 J/m² too high. Pairs that reacted in the laboratory or were disputed were left out, though some are allowed here, such as Co on TiC. The angle was not scored, and the height is unchecked. Those six are all on the rock salt structure. Two that were found later, Cu on Mo₂C and Ag on Ti₂SnC, were missed by 0.1 and 0.2 J/m². The second was calculated to wet fully, so its value is just twice silver's surface energy. The other structures are unchecked, as are films of Sb, Bi and compounds.", "properties": {"work of adhesion": {"bar": "missed, with an error in a change of 1.30 J/m² where at most 0.45 was allowed, on 4 independent changes where 8 were needed", "least_change_taken_as_resolved": "1.5 J/m²"}}}, "warnings": ["This face's ending names its highest atoms, or an ionic crystal's highest cation, which needn't make up its whole outer plane."], "work_of_adhesion_J_per_m2": 4.11, "work_to_part_J_per_m2": 4.11, "work_to_part_before_sides_relax_J_per_m2": 5.76, "work_to_part_by_PET_MAD_J_per_m2": 3.65, "given_back_as_sides_relax_J_per_m2": {"film": 0.32, "ceramic": 1.32}, "contact_angle_degrees": 87, "metal_surface_energy_J_per_m2": 3.91, "ceramic_surface_energy_mean_of_both_faces_J_per_m2": 3.24, "first_layer_above_highest_ceramic_atom_angstrom": 1.36, "first_layer_to_nearest_ceramic_atom": {"W–Ta": {"least_angstrom": 2.83, "mean_angstrom": 2.95, "film_atoms": 10, "film_atoms_near_the_least": 10, "near_means_within_angstrom": 0.35}, "W–N": {"least_angstrom": 2.01, "mean_angstrom": 2.13, "film_atoms": 10, "film_atoms_near_the_least": 10, "near_means_within_angstrom": 0.35}}, "in_the_top_angstrom_of_a_cell_of_the_bare_face": "2 N and 3 Ta", "area_angstrom2": 72.4, "film_principal_strains": [0.0226, 0.0019], "angle_as_laid_between_film_shortest_in_plane_bond_and_face_shortest_repeat_degrees": 19.1, "k_mesh": [5, 2, 1], "crystals": ["Ta₂N is indexed in P-31m, with a = 5.279 Å, c = 4.921 Å, as DFT relaxed it. It started from the Materials Project's entry mp-1079438, which PET-MAD relaxed first."], "structure_relaxed_by_PET_MAD": {"cell_angstrom": [[5.279, 0.0, 0.0], [2.639, 13.715, 0.0], [0.0, 0.0, 27.639]], "elements": ["Ta", "Ta", "Ta", "Ta", "Ta", "Ta", "Ta", "Ta", "Ta", "N", "N", "N", "Ta", "Ta", "Ta", "Ta", "Ta", "Ta", "Ta", "Ta", "Ta", "N", "N", "N", "N", "N", "N", "Ta", "Ta", "Ta", "Ta", "Ta", "Ta", "Ta", "Ta", "Ta", "N", "N", "N", "Ta", "Ta", "Ta", "Ta", "Ta", "Ta", "Ta", "Ta", "Ta", "N", "N", "N", "N", "N", "N", "W", "W", "W", "W", "W", "W", "W", "W", "W", "W", "W", "W", "W", "W", "W", "W", "W", "W", "W", "W", "W", "W", "W", "W", "W", "W", "W", "W", "W", "W", "W", "W", "W", "W", "W", "W", "W", "W", "W", "W"], "positions_angstrom": [[1.722, 2.978, 5.5], [4.362, 7.549, 5.5], [7.001, 12.121, 5.5], [4.36, 1.595, 5.501], [1.721, 6.167, 5.501], [4.36, 10.738, 5.501], [4.482, 13.714, 5.504], [4.483, 4.571, 5.504], [1.843, 9.143, 5.504], [0.001, 0.0, 6.625], [2.64, 4.572, 6.625], [5.28, 9.144, 6.625], [0.874, 1.514, 7.87], [3.513, 6.085, 7.87], [6.152, 10.657, 7.87], [3.513, 3.058, 7.87], [6.152, 7.63, 7.87], [3.513, 12.202, 7.87], [3.531, 0.0, 7.868], [0.892, 4.572, 7.868], [3.531, 9.143, 7.868], [2.639, 1.524, 9.115], [5.279, 6.096, 9.115], [2.639, 10.667, 9.115], [5.279, 3.048, 9.115], [2.64, 7.62, 9.115], [5.279, 12.191, 9.115], [1.728, 3.043, 10.392], [4.397, 7.606, 10.388], [7.044, 12.192, 10.343], [4.382, 1.524, 10.366], [1.756, 6.076, 10.403], [4.424, 10.675, 10.368], [1.756, 0.003, 10.363], [4.38, 4.562, 10.39], [7.074, 9.161, 10.342], [-0.024, -0.029, 11.554], [2.6, 4.565, 11.645], [5.344, 9.175, 11.549], [0.762, 1.43, 12.86], [3.615, 6.053, 12.842], [6.222, 10.632, 12.887], [3.365, 2.978, 12.824], [6.329, 7.661, 12.709], [3.529, 12.194, 12.79], [3.504, -0.086, 12.787], [6.122, 4.518, 12.981], [3.677, 9.191, 12.845], [2.516, 1.356, 14.047], [5.405, 6.365, 13.93], [2.79, 10.741, 14.064], [5.006, 2.84, 14.083], [2.788, 7.687, 13.923], [5.318, 12.195, 14.075], [9.269, 16.402, 15.395], [6.809, 15.02, 15.395], [9.615, 13.587, 15.395], [8.53, 19.102, 15.651], [11.524, 17.784, 15.439], [10.208, 23.0, 15.422], [7.899, 21.786, 15.429], [10.824, 20.335, 15.66], [9.812, 25.996, 15.339], [12.574, 24.462, 15.42], [10.548, 15.588, 17.672], [8.136, 14.224, 17.649], [5.724, 12.861, 17.642], [9.988, 18.294, 17.752], [7.635, 16.95, 17.697], [11.752, 22.468, 17.683], [9.386, 21.109, 17.741], [7.044, 19.721, 17.755], [11.233, 25.2, 17.644], [8.84, 23.848, 17.64], [9.027, 16.278, 19.904], [6.652, 14.907, 19.904], [9.555, 13.535, 19.904], [8.499, 19.021, 19.904], [11.402, 17.65, 19.904], [10.347, 23.136, 19.904], [7.971, 21.764, 19.904], [10.875, 20.393, 19.904], [9.819, 25.879, 19.904], [12.722, 24.507, 19.904], [10.479, 15.593, 22.139], [8.103, 14.221, 22.139], [5.728, 12.85, 22.139], [9.951, 18.336, 22.139], [7.575, 16.964, 22.139], [11.798, 22.45, 22.139], [9.423, 21.079, 22.139], [7.048, 19.707, 22.139], [11.271, 25.193, 22.139], [8.895, 23.822, 22.139]]}, "structure_relaxed_by_DFT": {"cell_angstrom": [[5.279, 0.0, 0.0], [2.639, 13.715, 0.0], [0.0, 0.0, 27.639]], "elements": ["Ta", "Ta", "Ta", "Ta", "Ta", "Ta", "Ta", "Ta", "Ta", "N", "N", "N", "Ta", "Ta", "Ta", "Ta", "Ta", "Ta", "Ta", "Ta", "Ta", "N", "N", "N", "N", "N", "N", "Ta", "Ta", "Ta", "Ta", "Ta", "Ta", "Ta", "Ta", "Ta", "N", "N", "N", "Ta", "Ta", "Ta", "Ta", "Ta", "Ta", "Ta", "Ta", "Ta", "N", "N", "N", "N", "N", "N", "W", "W", "W", "W", "W", "W", "W", "W", "W", "W", "W", "W", "W", "W", "W", "W", "W", "W", "W", "W", "W", "W", "W", "W", "W", "W", "W", "W", "W", "W", "W", "W", "W", "W", "W", "W", "W", "W", "W", "W"], "positions_angstrom": [[1.722, 2.978, 5.5], [4.362, 7.549, 5.5], [7.001, 12.121, 5.5], [4.36, 1.595, 5.501], [1.721, 6.167, 5.501], [4.36, 10.738, 5.501], [4.482, 13.714, 5.504], [4.483, 4.571, 5.504], [1.843, 9.143, 5.504], [0.001, 0.0, 6.625], [2.64, 4.572, 6.625], [5.28, 9.144, 6.625], [0.874, 1.514, 7.87], [3.513, 6.085, 7.87], [6.152, 10.657, 7.87], [3.513, 3.058, 7.87], [6.152, 7.63, 7.87], [3.513, 12.202, 7.87], [3.531, 0.0, 7.868], [0.892, 4.572, 7.868], [3.531, 9.143, 7.868], [2.639, 1.524, 9.115], [5.279, 6.096, 9.115], [2.639, 10.667, 9.115], [5.279, 3.048, 9.115], [2.64, 7.62, 9.115], [5.279, 12.191, 9.115], [1.739, 3.046, 10.371], [4.406, 7.619, 10.376], [7.042, 12.194, 10.343], [4.387, 1.518, 10.355], [1.761, 6.07, 10.391], [4.426, 10.676, 10.355], [1.743, 0.005, 10.346], [4.394, 4.565, 10.383], [7.065, 9.159, 10.339], [-0.02, -0.032, 11.547], [2.613, 4.565, 11.623], [5.349, 9.164, 11.54], [0.771, 1.466, 12.804], [3.627, 6.094, 12.808], [6.228, 10.652, 12.824], [3.399, 2.966, 12.768], [6.324, 7.655, 12.718], [3.563, 12.195, 12.755], [3.487, -0.06, 12.743], [6.143, 4.539, 12.926], [3.639, 9.215, 12.778], [2.504, 1.361, 14.012], [5.42, 6.341, 13.919], [2.767, 10.739, 14.03], [5.012, 2.841, 14.044], [2.812, 7.719, 13.915], [5.31, 12.2, 14.043], [9.23, 16.375, 15.376], [6.806, 15.012, 15.333], [9.578, 13.597, 15.329], [8.484, 19.072, 15.613], [11.446, 17.803, 15.373], [10.156, 23.012, 15.379], [7.845, 21.803, 15.388], [10.763, 20.324, 15.598], [9.764, 25.989, 15.309], [12.548, 24.457, 15.346], [10.519, 15.587, 17.61], [8.117, 14.237, 17.584], [5.702, 12.865, 17.583], [9.963, 18.305, 17.693], [7.594, 16.956, 17.62], [11.714, 22.477, 17.623], [9.334, 21.113, 17.665], [7.005, 19.732, 17.689], [11.21, 25.208, 17.582], [8.817, 23.866, 17.57], [8.996, 16.286, 19.842], [6.62, 14.914, 19.842], [9.524, 13.543, 19.842], [8.468, 19.029, 19.842], [11.371, 17.658, 19.842], [10.316, 23.144, 19.842], [7.94, 21.772, 19.842], [10.843, 20.401, 19.842], [9.788, 25.887, 19.842], [12.691, 24.515, 19.842], [10.448, 15.6, 22.078], [8.072, 14.229, 22.078], [5.696, 12.857, 22.078], [9.92, 18.343, 22.078], [7.544, 16.972, 22.078], [11.767, 22.458, 22.078], [9.392, 21.086, 22.078], [7.016, 19.715, 22.078], [11.239, 25.201, 22.078], [8.864, 23.829, 22.078]]}, "notes_on_the_results": {"warnings": ["The ceramic's top, from which the height is taken, is at its highest N, and 0.32 Å above the bare face's. Of the atoms in its outer 1 Å, 6 of 6 N have risen by 0.19 to 0.32 Å and 1 of 9 Ta has risen by 0.13 Å. The rest have kept their heights within 0.1 Å."]}, "run_times": ["search of a film's placings with PET-MAD (94 atoms): 77 s on 16 vCPUs (AMD EPYC).", "r²SCAN+rVV10 relaxation of a slab, 5 runs (40 to 94 atoms): 46 to 573 s each on 16 vCPUs (AMD EPYC, Intel Xeon)."]}